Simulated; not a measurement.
{"formula": "La3N2Br3", "space_group": "Cmcm", "property": "spin–orbit splittings at the band edges", "method": {"name": "r²SCAN with spin–orbit coupling", "program": "dft", "known_error": "In our tests on 11 semiconductors with no atom heavier than tellurium, r²SCAN's split-off energies were typically 5% under the measured ones (in Carrier and Wei, arXiv:cond-mat/0403409), while its gaps are usually too narrow, and its spin splittings have had only one test against measurement (Sakano et al., arXiv:1205.3005)."}, "notes": ["The bands, and so the gap, were made self-consistent with spin–orbit coupling, with no atom moved.", "The crystal has an inversion, which with time reversal keeps every level twofold, so no band's spins are split.", "Coordinates of k are in the reciprocal axes of the conventional cell.", "The remaining notes are on the crystal's structure and ground state.", "The gap in r²SCAN+rVV10 is typically 20 to 30% too narrow, by our tests."], "caution": "The crystal's structure or ground state is in some doubt; see the notes after the results.", "structure": {"cell": {"a": 4.026, "b": 14.054, "c": 13.855}, "sites": [["La", "4c", 0, 0.2105, 0.25], ["La", "8f", 0, 0.1514, 0.5354], ["N", "8f", 0, 0.2656, 0.0873], ["Br", "4c", 0, 0.8721, 0.25], ["Br", "8f", 0, 0.4441, 0.6211]], "relaxed_in": "r²SCAN+rVV10", "starting_structure": "a calculated one from the Alexandria database"}, "values": {"r²SCAN_gap_without_the_coupling_eV": 1.55, "r²SCAN_gap_with_the_coupling_eV": 1.54, "valence_top_at": "near k = (0.53, 0, 0)", "conduction_bottom_at": "zone-boundary point k = (0, 1, 0)", "valence_spin_splitting_meV": 0, "valence_spin_splitting_coefficient_α_eV_Å": 0, "conduction_spin_splitting_meV": 0, "conduction_spin_splitting_coefficient_α_eV_Å": 0}, "ground_state": {"method": "r²SCAN+rVV10", "program": "dft", "energy_above_hull_meV_per_atom": 78, "magnetic_order": "none"}, "notes_on_the_results": {"notes": ["Without the coupling, neither edge is a threefold level that lies clear of the other bands, so no split-off energy is given.", "The remaining notes are on the crystal's structure and ground state.", "The crystal's strongest bonds, judged by their lengths, formed layers before its relaxation, and now form a three-dimensional network.", "The crystal lies 78 meV per atom above another structure of this formula, one from our own calculations in space group Cmcm too but with its atoms arranged differently."]}, "run_times": {"this_property": ["r²SCAN single point, 2 runs (16 atoms): 12 s (24 k-points) and 12 s (96 k-points) on 4 vCPUs (AMD EPYC).", "r²SCAN single point with band energies (16 atoms, 24 k-points, bands at 60 k-points): 12 s on 16 vCPUs (AMD EPYC).", "r²SCAN single point with band energies (16 atoms, 24 k-points, bands at 12 k-points): 10 s on 4 vCPUs (AMD EPYC).", "r²SCAN+SOC single point with band energies (16 atoms, 24 k-points, with a search for the band edges over many further k-points): 24 s on 16 vCPUs (Intel Xeon).", "Together these used 12 vCPU-minutes."]}}